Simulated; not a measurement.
{"what": "the F 1s, Si 2p and O 1s XPS lines at a defect", "defect": "a dangling bond on Si, backed by two Ge and one Si", "passivant": "F", "place": "0.6 Å into the Si₀.₇₅Ge₀.₂₅ from interface 4, the lower (001) face of Si₀.₇₅Ge₀.₂₅ under SiO₂", "stack": "HfO₂/SiO₂ on Si₀.₇₅Ge₀.₂₅(001)", "series": ["XPS lines: one dangling bond's passivants (at H116, a dangling bond on Si, backed by two Ge and one Si) in a stack of HfO₂/SiO₂ on Si₀.₇₅Ge₀.₂₅(001), by the passivant", "XPS lines: F on the dangling bonds in a stack of HfO₂/SiO₂ on Si₀.₇₅Ge₀.₂₅(001)"], "model": "The clean cell has 289 atoms and is 10.9 × 10.9 Å in the plane. It repeats 16 Å of Si₀.₇₅Ge₀.₂₅, 6 Å of amorphous SiO₂, 10 Å of amorphous HfO₂ and 6 Å of amorphous SiO₂, with no vacuum. The cell is a periodic stack of 16 Å of Si₀.₇₅Ge₀.₂₅(001), at Si's r²SCAN lattice in the plane, and 10 Å of amorphous HfO₂, of about 9.5 g/cm³, with 6 Å of amorphous SiO₂ between them on each side. The alloy is ordered, and its outermost plane on each face is all Si. The channel's two faces have 24 Si–O and 4 Si–H bonds, and 2 Si–Si between their own atoms. The film has just enough oxygen to close every shell. The learned potentials NEP89 and PET-MAD melted the film and cooled it over about 160 ps, with restraints that kept the faces' chosen bonds, the layers and a small dipole, and kept it from crystallising. It was chosen from several such quenches for a clean gap and a weak field in the channel, in r²SCAN, as HfO₂/SiO₂ on Si(001), whose elements were then changed. r²SCAN made and undid 12 defects in it, to let it settle, and relaxed its atoms and its period. A real interface has many local structures, and this is only one model.", "method": "XPS binding energies by ΔSCF in VASP 6.6.1, with plane waves to 420 eV and PAW potentials, in the screened hybrid HSE06, the meta-GGA r²SCAN and the GGA PBEsol, each self-consistent. A binding energy is the total energy with one core electron taken from one atom, less the ground state's, with the atoms held. The valence electrons relax about the hole. The hole is spherical and has no spin, and the other core electrons are frozen, so there are no multiplets, spin–orbit splittings, satellites or widths. The structures were relaxed beforehand in our DFT code's HSE06. The runs have the one k-point (¼, ¼, ¼). The electron leaves the cell, and the hole's periodic images are removed by this study's own solution of Komsa and Pasquarello's model, with the layers' calculated optical permittivities. That leaves a lone hole at its nearest interface, with the thick layer on each side going on for ever, and with any layer of under 8.5 Å between them as it is. No layer has free carriers. The defect has the lowest form that a search found near its site, from starts that were built by rule or proposed by learned potentials. It's named as it was built, and its bonds show what it became. Only a few of the added and near atoms have a hole. Most near ones were picked for a bond to an added atom or for the largest change of their potential in our DFT code, so they aren't typical. Each charge has the spin that a search for lower electronic states found in our DFT code, and keeps it with the hole. Of the charges that stayed at the defect, those given are up to three that HSE06 has lowest as the Fermi level crosses the gap of Si₀.₇₅Ge₀.₂₅, with the one at its top, and the neutral one of a bare O vacancy. None under −4 was tried, and those over +4 only for some impurities and added protons. The defect's own images are removed by that model too, with static permittivities, and its cell is lined up with the clean stack at the far atoms. The PAW files are F, Ge_d_GW, H, Hf_sv_GW, O and Si_GW. VASP's warning from BRMIX comes once, as a charged cell's run starts from neutral atoms' densities, and is harmless there. Where mixing didn't settle, a run went on by direct minimisation, and any error from FEXCP is that first try's.", "known_errors": "Against measurements, this study's HSE06 values (r²SCAN's at metals) were off on average by 0.32 eV (28.4%) in 55 shifts of atoms at interfaces or defects (with the right sign in 50 of the 51 of 0.3 eV or more), 0.33 eV (12.1%) in 16 shifts between layers (with the right sign in 16 of the 16 of 0.3 eV or more) and 0.42 eV (42% of a typical shift of 1 eV) in 38 lines counted from another element's or from a metal's Fermi level. Our marks are 25% with nine right signs in ten for each of the first two groups, and 0.5 eV for the third. By those, the first misses. Without GeO₂'s values, whose miss led us to change Ge's PAW file, the first group was 0.29 eV (26.6%) off, and the first misses. 49 more measured values have no calculated one. A measured peak's assignment to a bonding is itself often inferred, and some were measured on another shell, as Ga's and Ge's 3d. Of the shifts in the first two groups, Si's 36 were 0.20 eV (10.8%) off; O's 12 were 0.50 eV (32.1%) off. As a test of the frozen core, HSE06's shifts between gas molecules were set against all-electron ΔSCF in PySCF: F 1s was, on average over 9 shifts, 0.05 eV (3%) off, mostly too large; Si 2p was, on average over 5 shifts, 0.26 eV (12%) too large; O 1s was, on average over 15 shifts, 0.02 eV (1%) off. In r²SCAN, a cell of twice the area moved six shifts in three clean stacks by up to 0.04 eV (4% of a shift of 1 eV), and a 4 × 4 mesh of k-points by up to 0.01. A shift between two layers includes this model's interface dipole. Its error can only be judged from the band offsets, which have the functional's own error too. In our DFT code's HSE06 its barrier for holes from amorphous HfO₂ into amorphous SiO₂, as a mean over its interfaces, is 0.54 eV (53%) under the median of 2 laboratories' measurements. Over this study's defects the size checks average 0.02, 0.03 and 0.07 eV at charges 0, ±1 and ±2 (about 9, 3 and 6% of the initial-state changes), though far-reaching forms have none. At ±3 and ±4, where few have one, the correction for the defect's images averages 0.4 eV (25%). No higher charge has one, so those are the least sure. ", "notes": ["A hole and its periodic images can pull an empty level under the filled ones, and the lowest state then has electrons in that level, which sudden photoemission need not put there. Where that happened or was likely, or the run didn't settle, the value is instead that of the state which direct minimisation reaches from the ground state's orbitals, with no empty bands, of which VASP warns. That is so in r²SCAN and PBEsol for O212 in the clean stack, O247 in the clean stack and O142 in the clean stack."], "conventions": "A shift is positive where the binding energy is higher, and counts from a layer's mean line in the clean stack: Si 2p from that of the Si₀.₇₅Ge₀.₂₅ and O 1s from that of the amorphous SiO₂ between interfaces 1 and 2. A mean line is that of the layer's regular inner atoms, with their mean initial state and the mean screening of up to three of them. A shift's initial-state part is that of the core's Kohn–Sham level in the ground state, and its final-state part is the rest, which comes from how the hole is screened. Each binding energy is calculated as a difference from the same line in a gas, and put on an absolute scale by the measured F 1s at 694.23 eV in HF (as given in Huang, J. Chem. Theory Comput., 20, 7990, 2024), Si 2p at 107.3 eV in SiH₄ (as given in Ozaki, arXiv:1607.05544, 2016) and O 1s at 539.9 eV in H₂O (as given in Huang, J. Chem. Theory Comput., 20, 7990, 2024). A shift uses no measured value. The valence edge of Si₀.₇₅Ge₀.₂₅ is its bulk's, at the layer's middle in the clean stack, in each functional's own bands, and a crystal's includes spin–orbit coupling. Its distance from this cell's last filled level is our DFT code's, with r²SCAN's for PBEsol. A measurement from the Fermi level is higher by that level's height over the edge. An IAO charge is an atom's charge in our DFT code's intrinsic atomic orbitals, in HSE06, without the hole. Atoms keep their numbers in the clean stack. A depth counts from the plane that divides two layers, which an interface's own atoms can lie on either side of. Interface 1 is the upper (001) face of Si₀.₇₅Ge₀.₂₅ under SiO₂. Interface 2 is the first interface of SiO₂ with HfO₂. Interface 3 is the second interface of SiO₂ with HfO₂. Interface 4 is the lower (001) face of Si₀.₇₅Ge₀.₂₅ under SiO₂. Added atoms follow the last. A change is an atom's binding energy with the defect, less its own in the clean stack. Places in Å count from the defect's centre, with z across the layers.", "mean_lines_of_the_clean_stack": [{"line": "Si 2p", "layer": "Si₀.₇₅Ge₀.₂₅", "inner_atoms": 48, "of_which_a_hole_counts_in_the_mean": 1, "shift_eV": "the zero", "Si 2p binding energy from the valence edge of Si₀.₇₅Ge₀.₂₅, eV": {"HSE06": 99.41, "r²SCAN": 99.54, "PBEsol": 99.83}, "standard_deviation_of_their_initial_state_shifts_in_PBEsol_eV": 0.08, "slope_of_the_layer's_initial_state_shifts_along_z_in_PBEsol_eV_per_nm": 0.04, "part of the line that is screening by the other layers, in the continuum model, eV": 0.02}, {"line": "Si 2p", "layer": "amorphous SiO₂ between interfaces 1 and 2", "inner_atoms": 9, "of_which_a_hole_counts_in_the_mean": 3, "shift_eV": {"HSE06": 3.74, "r²SCAN": 3.82, "PBEsol": 3.44}, "Si 2p binding energy from the valence edge of Si₀.₇₅Ge₀.₂₅, eV": {"HSE06": 103.14, "r²SCAN": 103.36, "PBEsol": 103.27}, "standard_deviation_of_their_initial_state_shifts_in_PBEsol_eV": 0.21, "slope_of_the_layer's_initial_state_shifts_along_z_in_PBEsol_eV_per_nm": -0.34, "part of the line that is screening by the other layers, in the continuum model, eV": -0.55}, {"line": "O 1s", "layer": "amorphous SiO₂ between interfaces 1 and 2", "inner_atoms": 14, "of_which_a_hole_counts_in_the_mean": 3, "shift_eV": "the zero", "O 1s binding energy from the valence edge of Si₀.₇₅Ge₀.₂₅, eV": {"HSE06": 532.23, "r²SCAN": 532.53, "PBEsol": 532.67}, "standard_deviation_of_their_initial_state_shifts_in_PBEsol_eV": 0.16, "slope_of_the_layer's_initial_state_shifts_along_z_in_PBEsol_eV_per_nm": -0.34, "part of the line that is screening by the other layers, in the continuum model, eV": -0.55}, {"line": "O 1s", "layer": "amorphous HfO₂", "inner_atoms": 27, "of_which_a_hole_counts_in_the_mean": 3, "shift_eV": {"HSE06": -1.34, "r²SCAN": -1.39, "PBEsol": -1.31}, "O 1s binding energy from the valence edge of Si₀.₇₅Ge₀.₂₅, eV": {"HSE06": 530.89, "r²SCAN": 531.14, "PBEsol": 531.36}, "standard_deviation_of_their_initial_state_shifts_in_PBEsol_eV": 0.23, "slope_of_the_layer's_initial_state_shifts_along_z_in_PBEsol_eV_per_nm": 0.02, "part of the line that is screening by the other layers, in the continuum model, eV": 0.01}, {"line": "Si 2p", "layer": "amorphous SiO₂ between interfaces 3 and 4", "inner_atoms": 8, "of_which_a_hole_counts_in_the_mean": 3, "shift_eV": {"HSE06": 3.93, "r²SCAN": 4.02, "PBEsol": 3.61}, "Si 2p binding energy from the valence edge of Si₀.₇₅Ge₀.₂₅, eV": {"HSE06": 103.34, "r²SCAN": 103.55, "PBEsol": 103.44}, "standard_deviation_of_their_initial_state_shifts_in_PBEsol_eV": 0.53, "slope_of_the_layer's_initial_state_shifts_along_z_in_PBEsol_eV_per_nm": -0.11, "part of the line that is screening by the other layers, in the continuum model, eV": -0.56}, {"line": "O 1s", "layer": "amorphous SiO₂ between interfaces 3 and 4", "inner_atoms": 16, "of_which_a_hole_counts_in_the_mean": 3, "shift_eV": {"HSE06": 0.05, "r²SCAN": 0.04, "PBEsol": 0.03}, "O 1s binding energy from the valence edge of Si₀.₇₅Ge₀.₂₅, eV": {"HSE06": 532.28, "r²SCAN": 532.57, "PBEsol": 532.7}, "standard_deviation_of_their_initial_state_shifts_in_PBEsol_eV": 0.33, "slope_of_the_layer's_initial_state_shifts_along_z_in_PBEsol_eV_per_nm": -0.11, "part of the line that is screening by the other layers, in the continuum model, eV": -0.55}], "the_same_atoms_in_the_clean_stack": [{"atom": "Si6", "place": "0.6 Å into the Si₀.₇₅Ge₀.₂₅ from interface 4", "bonds_angstrom": {"H116": 1.474, "Ge16": 2.358, "Ge9": 2.362, "Si5": 2.405}, "iao_charge": 0.11, "Si 2p shift, eV": {"HSE06": 0.0, "r²SCAN": 0.02, "PBEsol": -0.03}, "parts_of_PBEsol's_shift_eV": {"initial_state": -0.21, "final_state": 0.18}}, {"atom": "O276", "place": "2.8 Å into the amorphous SiO₂ from interface 4", "bonds_angstrom": {"Si131": 1.657, "Si243": 1.665}, "bond_angles_degrees": [165], "iao_charge": -0.89, "O 1s shift, eV": {"HSE06": 0.51, "r²SCAN": 0.5, "PBEsol": 0.47}, "parts_of_PBEsol's_shift_eV": {"initial_state": 0.72, "final_state": -0.25}}], "with_the_defect": [{"charge": "0", "net_spin_moment_mu_B": 0, "Fermi levels at which our DFT code's HSE06 has it lowest of the charges that stayed at the defect, in eV over the valence edge of Si₀.₇₅Ge₀.₂₅ where that layer comes nearest, in a gap of 0.91 eV": [0.0, 0.91], "place": "at interface 4", "new_bonds_angstrom": {"Si6–F290": 1.61}, "atoms_with_a_hole": [{"atom": "F290", "which": "added", "place": "0.7 Å into the amorphous SiO₂ from interface 4", "bonds_angstrom": {"Si6": 1.611}, "iao_charge": -0.53, "F 1s binding energy from the valence edge of Si₀.₇₅Ge₀.₂₅, eV": {"HSE06": 685.4, "r²SCAN": 685.75, "PBEsol": 685.81}}, {"atom": "Si6", "which": "bonded to the added F", "place": "0.7 Å into the Si₀.₇₅Ge₀.₂₅ from interface 4", "bonds_angstrom": {"F290": 1.611, "Ge16": 2.344, "Ge9": 2.35, "Si5": 2.419}, "iao_charge": 0.62, "Si 2p shift, eV": {"HSE06": 1.06, "r²SCAN": 1.08, "PBEsol": 0.96}, "parts_of_PBEsol's_shift_eV": {"initial_state": 0.64, "final_state": 0.32}, "change_eV": {"HSE06": 1.07, "r²SCAN": 1.06, "PBEsol": 0.99}, "parts_of_PBEsol's_change_eV": {"initial_state": 0.86, "final_state": 0.13}}, {"atom": "O276", "which": "3.2 Å from the defect's centre", "place": "2.8 Å into the amorphous SiO₂ from interface 3", "bonds_angstrom": {"Si131": 1.656, "Si243": 1.66}, "bond_angles_degrees": [165], "iao_charge": -0.89, "O 1s shift, eV": {"HSE06": 0.46, "r²SCAN": 0.45, "PBEsol": 0.42}, "parts_of_PBEsol's_shift_eV": {"initial_state": 0.58, "final_state": -0.16}, "change_eV": {"HSE06": -0.06, "r²SCAN": -0.04, "PBEsol": -0.05}, "parts_of_PBEsol's_change_eV": {"initial_state": -0.15, "final_state": 0.1}}], "near_atoms_angstrom": {"F290": [0.28, 0.25, -0.71], "Si6": [-0.28, -0.25, 0.71], "Ge9": [1.56, -1.09, 1.91], "Ge16": [-1.13, 1.59, 1.89], "Si5": [-1.92, -2.03, 0.62], "O276": [1.07, -0.59, -2.96], "O213": [-0.84, 1.48, -2.75], "Si131": [-0.46, -0.01, -3.22], "O161": [-1.65, -0.94, -2.65], "O111": [2.26, -2.15, -1.02], "O115": [-2.33, -2.65, -0.85], "O117": [-2.55, 2.5, -0.96], "Si243": [2.38, -1.5, -2.5], "Si257": [-1.97, 2.61, -2.47], "Si21": [-2.51, 0.25, 3.26], "Si22": [0.35, -2.55, 3.3], "O113": [3.27, 2.43, -1.0], "Si13": [-3.75, -1.06, 1.72], "Si14": [-0.9, -3.78, 1.74]}, "PBEsol's initial-state changes of the near atoms' lines, with no hole, eV": {"Si6 2p": 0.86, "Ge9 2p": 0.01, "Ge16 2p": 0.01, "Si5 2p": 0.02, "O276 1s": -0.15, "O213 1s": -0.14, "Si131 2p": -0.01, "O161 1s": -0.02, "O111 1s": 0.01, "O115 1s": 0.03, "O117 1s": 0.02, "Si243 2p": -0.03, "Si257 2p": -0.03, "Si21 2p": 0.05, "Si22 2p": 0.04, "O113 1s": -0.01, "Si13 2p": 0.04, "Si14 2p": 0.03}}], "agreement_of_the_functionals_on_the_changes": {"margin": 0.1, "all methods": {"on_each_atom's_sign": {"agree": 1, "disagree": 0, "too_close_to_tell": 1}, "on_each_pair's_order": {"agree": 1, "disagree": 0}}, "r²SCAN against HSE06": {"on_each_atom's_sign": {"agree": 1, "disagree": 0, "too_close_to_tell": 1}, "on_each_pair's_order": {"agree": 1, "disagree": 0}, "mean_difference": 0.005, "mean_absolute_difference_as_percent_of_the_mean_size": 2.7, "mean_absolute_difference_in_changes_between_atoms_as_percent_of_their_mean_size": 2.7}, "PBEsol against HSE06": {"on_each_atom's_sign": {"agree": 1, "disagree": 0, "too_close_to_tell": 1}, "on_each_pair's_order": {"agree": 1, "disagree": 0}, "mean_difference": -0.035, "mean_absolute_difference_as_percent_of_the_mean_size": 8.0, "mean_absolute_difference_in_changes_between_atoms_as_percent_of_their_mean_size": 8.0}}, "median minutes for one hole on 32 CPUs, with each functional starting from the last one's orbitals": {"PBEsol": 14.1, "r²SCAN": 11.5, "HSE06": 75.9}, "run_times": ["single points of the ground state in VASP, in PBEsol, then r²SCAN, then HSE06, 2 runs (289 atoms): 4,856 to 5,301 s each on 32 vCPUs (AMD EPYC).", "single points with a core hole in VASP, in PBEsol, then r²SCAN, then HSE06, 21 runs (289 atoms): 3,864 to 10,759 s each on 32 vCPUs (AMD EPYC, Intel Xeon).", "single points with a core hole and no empty bands in VASP, from PBEsol's ground state, in PBEsol, then r²SCAN, 3 runs (289 atoms): 1,570 to 3,064 s each on 32 vCPUs (AMD EPYC, Intel Xeon)."]}